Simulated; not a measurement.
{"formula": "Ca2SiB2O7", "space_group": "P-42_1m", "property": "point defect", "of": {"defect": "Cr on Ca's site"}, "method": {"name": "r²SCAN supercell at one k-point, searched from several starting structures in PBEsol, corrected for its size, and set against HSE06's band edges", "program": "VASP 6.6.1, with our DFT code for the band edges and the permittivity, and pydefect 0.10.1 for the correction", "known_error": "Twenty-nine levels of Ti to Cu, nearly all in tetrahedral semiconductors, were 0.2 eV from measured ones on average, but both in gaps of over 3.5 eV were 0.8 too high; formation energies were 0.5 eV off for Schottky and Frenkel pairs, nearly all in halides, and a like calculation of neutral oxygen vacancies was 0.8 eV off."}, "notes": ["Charges from +4 to −4 were calculated, in a supercell of 96 atoms whose images lie 10.0 Å apart. There, at one mean-value k-point, away from Γ, VASP relaxed 53 defect structures with PBEsol, and then, with r²SCAN, the best at each charge that the defect held. A relaxation stops, often at its first step in the second functional, once it is predicted to gain under 4 meV more in the first or 8 meV in the second, and that gain is counted. One that runs out of steps may have up to 50 meV left. The size correction (after Kumagai and Oba) uses a static permittivity of 7.6 to 9.4 by axis.", "Only the nearest neighbours are listed, so longer bonds may be left out.", "The remaining notes are on the crystal's structure and ground state.", "The gap in r²SCAN is typically 20 to 30% too narrow, by our tests."], "caution": "Some of these results are doubtful; see the notes after them.", "structure": {"cell": {"a": 7.103, "c": 4.806}, "sites": [["Ca", "4e", 0.1604, 0.6604, 0.4895], ["Si", "2a", 0, 0, 0], ["B", "4e", 0.3671, 0.8671, 0.0381], ["O", "2c", 0, 0.5, 0.8413], ["O", "4e", 0.3559, 0.8559, 0.7513], ["O", "8f", 0.0788, 0.1763, 0.813]], "relaxed_in": "r²SCAN", "starting_structure": "a measured one from the Crystallography Open Database"}, "values": {"stable_charges": null, "transition_levels": null, "formation_energy_with_fermi_level_at_valence_band_top_eV": null, "formation_energy_with_fermi_level_in_mid_gap_eV": null}, "ground_state": {"method": "r²SCAN", "program": "our DFT code", "energy_above_hull_meV_per_atom": 0, "magnetic_order": "none"}, "notes_on_the_results": {"notes": ["The band edges are HSE06's, by our DFT code, 7.7 eV apart. Aligned by the mean electrostatic potential, HSE06's valence-band top lies 0.83 eV below r²SCAN's, and its conduction-band bottom 0.28 eV above r²SCAN's, whose gap is 6.62 eV with the supercell's settings. Unless it is said below, a deep level stays put while those edges move, so its depth changes by that edge's shift.", "The defect's levels aren't settled, since at a charge of +4 a run didn't finish or didn't settle.", "The study goes on without counting those runs of the defect, so none of the numbers below is settled. That leaves no calculated state at a charge of +4, though one there may be stable. It may lie far lower, so any formation energy below may be far too high, and any charge beyond those that were calculated is a guess. As the Fermi level rises through the gap, the defect's charge goes from +3 to +2, then +1, then 0, then −1, then −4. (+3/+2) lies 0.07 eV above the valence-band top and 7.65 eV below the conduction-band bottom. (+2/+1) lies 0.39 eV above the valence-band top and 7.34 eV below the conduction-band bottom. (+1/0) lies 3.21 eV above the valence-band top and 4.51 eV below the conduction-band bottom. (0/−1) lies 6.07 eV above the valence-band top and 1.65 eV below the conduction-band bottom. (−1/−4) lies 6.79 eV above the valence-band top and 0.93 eV below the conduction-band bottom. It takes more than one electron at once (negative U), and there the charge −2 lies 0.16 eV higher and −3 lies 0.29 eV higher.", "At a charge of +3, with one unpaired electron and 63% of the atoms' spin on one Cr, it has 6 O at 2.00 to 2.15 Å, where Ca had 8 O at 2.33 to 2.58 Å (of which 2 O are now 2.79 to 2.88 Å away), and lies 0.3 Å off the site. At a charge of +2, with two unpaired electrons and 86% of the atoms' spin on one Cr, it has 7 O at 2.00 to 2.59 Å, where Ca had 8 O at 2.33 to 2.58 Å (of which 1 O is now 2.87 Å away). At a charge of +1, with three unpaired electrons and 97% of the atoms' spin on one Cr, it has 5 O at 2.01 to 2.09 Å, where Ca had 8 O at 2.33 to 2.58 Å (of which 3 O are now 2.58 to 3.04 Å away), and lies 0.5 Å off the site. At a charge of 0, with four unpaired electrons and 97% of the atoms' spin on one Cr, it has 5 O at 2.09 to 2.40 Å, where Ca had 8 O at 2.33 to 2.58 Å (of which 3 O are now 2.58 to 2.96 Å away), and lies 0.4 Å off the site. At a charge of −1, with five unpaired electrons and 97% of the atoms' spin on one Cr, it has 8 O at 2.26 to 2.69 Å, where Ca had 8 O at 2.33 to 2.58 Å.", "Formation energy, not settled: 1.42 eV with the Fermi level in mid-gap (−2.25 eV at the valence-band top and −3.02 eV at the conduction-band bottom), under the conditions of growth that favour the defect most, with chemical potentials, counted from the elements at 0 K, of −0.27 eV for Cr and −3.21 eV for Ca, in equilibrium with solid CaB₂O₄ from the Materials Project, solid CrB from the Materials Project, solid CaSi₂B₂O₈ from the Materials Project and solid Ca₃Cr₂Si₃O₁₂ from the Materials Project. Where the energy is below zero, the defect would form until it had moved the Fermi level.", "At a charge of +1 the defect can capture an electron from the conduction-band bottom, which frees 4.51 eV. Its luminescence isn't settled, since its levels aren't, so these numbers are only for information. The atoms then move, by 2.3 amu^½ Å in mass-weighted distance, and give 1.44 eV to phonons, so the emission peaks at 3.07 eV. Of that relaxation, 0.43 eV is the correction for the cell's size, mostly for the ions' polarisation beyond it. The motion and its forces are only those within the cell. By the forces that set off that motion, the phonons' mean energy is 79 meV, and so the Huang–Rhys factor is 18. That makes the band 0.80 eV wide at half its height in the cold, and 0.84 eV at 300 K. The two states' parabolas cross 1.6 eV up, which is the classical barrier to capture without light. Any error in HSE06's gap passes into these energies.", "At a charge of +4 and +2 at least one starting structure didn't settle, or rearranged the whole cell, and is left out. Where Cr has a partly filled d or f shell, its levels are less sure, since r²SCAN misplaces such a shell. That near the valence-band top, and at so high a charge, (+3/+2) may not lie in the gap at all, given the error of the correction for the cell's size."]}, "run_times": {"this_property": ["Our DFT code, r²SCAN single point (24 atoms, 48 k-points): 16 s on 4 vCPUs (Intel Xeon).", "Our DFT code, HSE06 single point with band energies (24 atoms, 36 k-points, bands at 1 k-point): 24 s on 16 vCPUs (AMD EPYC).", "Our DFT code, r²SCAN single point with band energies (24 atoms, 108 k-points, bands at 4 k-points): 21 s on 4 vCPUs (Intel Xeon).", "Our DFT code, r²SCAN DFPT Γ-point phonons, permittivity and Born charges with their ground state (24 atoms, 48 k-points, further k-points of its own for the field's response): 52 s on 16 vCPUs (AMD EPYC).", "pydefect, finite-size charge corrections, 49 runs: 1 to 4 s each on 4 vCPUs, summing to 2.1 min.", "Its runs, timed or not, include those on the perfect crystal, and any on an element, but not those behind its hull of competing phases."]}}